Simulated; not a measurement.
{"formula": "ZrPd2Zn2", "space_group": "C2/m", "property": "plasma frequency and Fermi velocity", "method": {"name": "r²SCAN", "program": "The DFT code and BoltzTraP2 26.3.1", "known_error": "In our tests on 28 metals, its plasma frequencies missed the measured ones by 13% in the median and were mostly too high, most of all in the magnets Fe and FeSn, at 1.7 and 2.6 times the measured."}, "notes": ["BoltzTraP2 interpolated the bands from 746 irreducible k-points. The sums over the Fermi surface are at 300 K, without spin–orbit coupling. The plasma frequency is Drude's, unscreened. All electrons are taken to have one mean free path λ, which isn't calculated. Correlations that make electrons heavier are left out."], "values": {"plasma_frequency_eV": 4.36, "rms_fermi_velocity_1e5_m_per_s": 5.16, "resistivity_times_mean_free_path_1e-16_ohm_m2": 14.4, "lowest_plasma_frequency_eV": 3.64, "highest_plasma_frequency_eV": 5.02, "resistivity_times_mean_free_path_along_best_axis_1e-16_ohm_m2": 10.8, "resistivity_times_mean_free_path_along_worst_axis_1e-16_ohm_m2": 19.6}, "structure": {"cell": {"a": 8.686, "b": 4.099, "c": 6.095, "beta": 133.77}, "sites": [["Zr", "2a", 0, 0, 0], ["Pd", "4i", 0.2082, 0, 0.7908], ["Zn", "4i", 0.4221, 0, 0.6109]], "relaxed_in": "r²SCAN", "starting_structure": "a calculated one from the Alexandria database"}, "ground_state": {"method": "r²SCAN", "program": "dft", "energy_above_hull_meV_per_atom": 55, "magnetic_order": "none"}, "notes_on_the_results": {"notes": ["The plasma frequency is 5.02 eV along b, 4.29 at 4° from the normal to the ab plane and 3.64 at 4° from a, with a root mean square of 4.36. On their own k-mesh, these sums have 0.43 states per eV and atom at the Fermi level.", "The resistivity times λ is 10.8 × 10⁻¹⁶ Ω m² along b, 15.3 at 2° from the normal to the ab plane and 19.6 at 2° from a, with a harmonic mean of 14.4."]}, "run_times": {"this_property": ["r²SCAN single point with band energies, 2 runs (5 atoms, 600 k-points): 16 s (bands at 280 k-points) and 19 s (bands at 320 k-points) on 4 vCPUs (AMD EPYC).", "r²SCAN single point with band energies (5 atoms, 600 k-points, bands at 746 k-points): 8 s on 16 vCPUs (AMD EPYC).", "BoltzTraP2, band interpolation and Boltzmann transport, 2 runs (5 atoms, 3 bands): 8 s (280 irreducible k-points) and 8 s (746 irreducible k-points) on 4 vCPUs (AMD EPYC).", "Together these used 5.5 vCPU-minutes."]}}